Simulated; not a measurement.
{"reaction": "Ru(allyl)2(cod) → Ru(allyl)(cod) + allyl", "what": "Loss of allyl from bis(allyl)(1,5-cyclooctadiene)ruthenium as a radical, in the gas", "ligands": {"allyl": "allyl", "cod": "1,5-cyclooctadiene"}, "about": "Each species is calculated as one uncharged molecule in vacuum, in its lowest form found, whatever its form in a real solid, liquid or vapour. Molecules are chosen to fill series, and some have never been made.", "method": {"program": "The DFT code, in Gaussian basis sets, with all electrons and scalar relativity (X2C).", "structures": "Shapes, conformers and spins were searched with the learned potential OrbMol-v2. The lowest few of each spin were then relaxed in PBE0-D3(BJ), which also gave the harmonic vibrations. That used x2c-TZVPPall on C and H, and the energies' basis on other atoms.", "energies": "Single points on those structures, each with a search for lower electronic states, in x2c-TZVPPall (quadruple zeta from K on) with added diffuse functions, and with no counterpoise correction. Open shells are unrestricted, and so is a singlet where that lowers it. Each species has the spin that is lowest in ωB97M-V, which is the main method. ωB97M(2) is a double hybrid. Its second-order term can fail badly for a partly filled d shell, above all in the first row.", "CCSD(T)": "On restricted Hartree–Fock orbitals, in x2c-TZVPPall, plus MP2's change on going to x2c-QZVPPall with added diffuse functions. Hf to Hg instead have cc-pwCVTZ-PP and cc-pwCVQZ-PP, with core potentials. The valence is correlated, with any shells just under it, and the rest is frozen. It isn't extrapolated to a complete basis. Where CCSD(T)'s reference wasn't Hartree–Fock's lowest determinant, both runs of MP2 kept that reference, by maximum overlap. ", "thermal_terms": "An ideal gas at 1 bar, of rigid rotors with PBE0-D3(BJ)'s unscaled harmonic vibrations. The entropy of modes under about 100 cm⁻¹ is damped by Grimme's formula. Only one conformer counts, so entropies and free energies of floppy molecules are rough. All the methods share these terms, and the spin–orbit shift.", "charges_and_bond_orders": "Intrinsic charges and spin populations come from the DFT code's own form of intrinsic atomic orbitals, and bond orders are Wiberg–Mayer indices in similar orbitals.", "spin_orbit_coupling": "Its shift is that of self-consistent two-component PBE0, in a triple-zeta basis with spin–orbit core potentials on heavy atoms. A light degenerate radical has its first-order lowering instead, and a free F, Cl or Br atom has its hydride's shift plus that lowering (an atom's from the DFT code's built-in PBE atom)."}, "check_against_measurements": "This reaction counts as unchecked, as the check had too few cases like it. On 30 measured transition metals' bond enthalpies (nearly all to F, Cl or methyl, and none of them to Zr or Hf), ωB97M-V is off by a mean of 18 kJ/mol (4.8%), and passes the marks that were set beforehand.", "check_of_the_search": "Of 139 random reactions that were searched again, with 2.5 times the effort and other random starts, 0 of 263 species and 2 of 32 saddles came out over 4 kJ/mol lower. The largest fall in a barrier was 41 kJ/mol (13%). The reaction enthalpies moved by a mean of 0.1 kJ/mol (0.04%). That leaves out 1 whose repeat hadn't ended.", "doubts": ["Some of these results are doubtful; see the notes after them."], "products_less_reactants": {"enthalpy_at_298_K_kJ_per_mol": {"ωB97M-V": 246.6, "PBE0-D3(BJ)": 229.1, "r²SCAN-D4": 221.3, "ωB97M(2)": 296.2, "CCSD(T)": 273.6}, "agreement": "The 5 values agree on its sign. They span 75 kJ/mol, or 30% of ωB97M-V's.", "its_parts_kJ_per_mol": {"ωB97M-V electronic energy": 266.8, "spin–orbit shift": -0.3, "PBE0-D3(BJ) zero-point energy": -25.7, "heating to 298 K": 5.9}, "PBE0-D3(BJ)_entropy_at_298_K_J_per_mol_K": 231, "ωB97M-V_Gibbs_energy_at_1_bar_kJ_per_mol": {"298 K": 178, "500 K": 132, "700 K": 86}, "D3(BJ)_dispersion's_part_of_PBE0's_value_kJ_per_mol": 35.0}, "the_broken_bond_in_PBE0-D3(BJ)": {"ligand": "allyl", "binds": "by 3 of its 3 possible donor atoms", "distances_Å": {"Ru–C": [2.168, 2.202, 2.249]}, "sum_of_those_bonds'_orders": 1.2, "ligand's_intrinsic_charge_e": -0.25, "ligand's_Bader_charge_e": -0.24, "electronic_energy_to_part_the_unrelaxed_fragments_kJ_per_mol": 350, "their_relaxation_afterwards_kJ_per_mol": {"the rest": -55, "the ligand": -45}}, "ceilings_on_the_rate": {"method": "A rough ceiling, as no path was searched: the equilibrium constant, times the rate at which the two products would rejoin if every collision of hard spheres 5 Å across did so, and at most kT/h. A barrier to rejoining, a change of spin or the need to line up makes the real rate lower, perhaps by powers of ten. It's the forward rate alone, in the high-pressure limit, so a small molecule at a reactor's pressure can be far slower, and a surface far faster. The rates aren't checked against measurements, and an error of 10 kJ/mol changes one 8-fold at 300 °C. The methods share their entropies, whose error can be tenfold too, and isn't in the spread.", "200 °C": {"log10_of_the_rate_per_s": {"ωB97M-V": -5.4, "PBE0-D3(BJ)": -3.5, "r²SCAN-D4": -2.6, "ωB97M(2)": -10.9, "CCSD(T)": -8.4}, "spread_across_methods_in_powers_of_ten": 8.3, "in_ωB97M-V": {"set_by": "the products' parting", "ΔH_kJ_per_mol": 247, "log10_of_the_prefactor_of_exp(−ΔH/RT)_per_s": 21.9}}, "300 °C": {"log10_of_the_rate_per_s": {"ωB97M-V": -0.7, "PBE0-D3(BJ)": 0.9, "r²SCAN-D4": 1.6, "ωB97M(2)": -5.2, "CCSD(T)": -3.2}, "spread_across_methods_in_powers_of_ten": 6.8, "in_ωB97M-V": {"set_by": "the products' parting", "ΔH_kJ_per_mol": 247, "log10_of_the_prefactor_of_exp(−ΔH/RT)_per_s": 21.8}}, "400 °C": {"log10_of_the_rate_per_s": {"ωB97M-V": 2.6, "PBE0-D3(BJ)": 3.9, "r²SCAN-D4": 4.5, "ωB97M(2)": -1.3, "CCSD(T)": 0.5}, "spread_across_methods_in_powers_of_ten": 5.8, "in_ωB97M-V": {"set_by": "the products' parting", "ΔH_kJ_per_mol": 246, "log10_of_the_prefactor_of_exp(−ΔH/RT)_per_s": 21.7}}}, "species": [{"species": "Ru(allyl)2(cod)", "name": "bis(allyl)(1,5-cyclooctadiene)ruthenium", "formula": "C14H22Ru", "spin": "singlet", "spins_tried": ["singlet", "triplet", "quintet"], "starts_relaxed": {"by the learned potential": 62, "by DFT, until clearly higher": 6}, "in_PBE0-D3(BJ)": {"bonds_to_the_centre": [{"ligand": "allyl", "count": 2, "binds": "by 3 of its 3 possible donor atoms", "distances_Å": {"Ru–C": [2.168, 2.202, 2.249]}, "sum_of_those_bonds'_orders": 1.2, "ligand's_intrinsic_charge_e": -0.25}, {"ligand": "cod", "count": 1, "binds": "by 4 of its 4 possible donor atoms", "distances_Å": {"Ru–C": [2.189, 2.19, 2.194, 2.195]}, "sum_of_those_bonds'_orders": 1.79, "ligand's_intrinsic_charge_e": -0.28}], "angles_degrees": {"allyl–Ru–allyl": [106], "allyl–Ru–cod": [127]}, "centre's_charge_e": {"intrinsic": 0.79, "Bader": 0.73}, "dipole_moment_D": 0.2, "highest_filled_level_eV": -6.08, "orbital_gap_eV": 5.86, "zero_point_energy_kJ_per_mol": 861.6, "entropy_at_298_K_J_per_mol_K": 477, "strongest_harmonic_infrared_bands_[cm⁻¹,km/mol]": [[3009, 116], [3064, 96], [3100, 56], [3153, 45], [3165, 94]], "atoms_Å": "Ru 0.000 0.000 0.000; C 0.279 -0.864 2.007; C 1.277 -1.337 1.134; C 0.953 -2.037 -0.038; H 0.585 -0.213 2.819; H -0.595 -1.464 2.225; H 2.284 -0.947 1.237; H 0.149 -2.758 -0.049; H 1.746 -2.222 -0.754; C 0.034 2.129 0.723; C 1.324 1.579 0.671; C 1.856 1.062 -0.525; H -0.341 2.740 -0.086; H -0.386 2.348 1.697; H 1.813 1.328 1.607; H 1.686 1.565 -1.469; H 2.798 0.527 -0.471; C -2.267 1.277 -1.759; C -2.847 1.140 -0.351; C -2.138 0.094 0.465; C -1.844 -1.190 -0.010; C -2.252 -1.700 -1.377; C -1.156 -1.514 -2.427; C -0.286 -0.320 -2.147; C -0.789 0.944 -1.817; H -2.411 2.300 -2.112; H -2.811 0.646 -2.465; H -2.758 2.095 0.170; H -3.921 0.916 -0.395; H -2.246 0.211 1.538; H -1.746 -1.968 0.739; H -3.175 -1.208 -1.690; H -2.500 -2.761 -1.298; H -1.592 -1.432 -3.432; H -0.520 -2.401 -2.446; H 0.692 -0.356 -2.616; H -0.157 1.791 -2.059"}}, {"species": "Ru(allyl)(cod)", "name": "(allyl)(1,5-cyclooctadiene)ruthenium", "formula": "C11H17Ru", "spin": "doublet", "⟨S²⟩_in_ωB97M-V": 0.756, "spins_tried": ["doublet", "quartet"], "starts_relaxed": {"by the learned potential": 54, "by DFT, until clearly higher": 3}, "in_PBE0-D3(BJ)": {"bonds_to_the_centre": [{"ligand": "allyl", "count": 1, "binds": "by 3 of its 3 possible donor atoms", "distances_Å": {"Ru–C": [2.139, 2.18, 2.182]}, "sum_of_those_bonds'_orders": 1.31, "ligand's_intrinsic_charge_e": -0.41}, {"ligand": "cod", "count": 1, "binds": "by 4 of its 4 possible donor atoms", "distances_Å": {"Ru–C": [2.15, 2.157, 2.168, 2.178]}, "sum_of_those_bonds'_orders": 1.89, "ligand's_intrinsic_charge_e": -0.28}], "angles_degrees": {"allyl–Ru–cod": [177]}, "centre's_charge_e": {"intrinsic": 0.69, "Bader": 0.68}, "centre's_intrinsic_spin_population": 1.08, "dipole_moment_D": 0.91, "highest_filled_level_eV": -5.52, "orbital_gap_eV": 3.75, "zero_point_energy_kJ_per_mol": 662.0, "entropy_at_298_K_J_per_mol_K": 450, "strongest_harmonic_infrared_bands_[cm⁻¹,km/mol]": [[906, 28], [3014, 98], [3066, 105], [3100, 41], [3153, 38]], "atoms_Å": "Ru 0.000 0.000 0.000; C -0.411 2.126 0.270; C 0.936 1.921 -0.102; C 1.312 1.205 -1.256; H -0.626 2.592 1.224; H -1.158 2.303 -0.502; H 1.695 2.060 0.666; H 2.360 0.991 -1.426; H 0.709 1.290 -2.160; C 0.802 -2.680 1.208; C -0.581 -2.445 1.832; C -1.097 -1.052 1.560; C -1.961 -0.714 0.516; C -2.408 -1.679 -0.553; C -1.270 -2.554 -1.105; C 0.068 -1.846 -1.115; C 1.002 -1.921 -0.075; H 0.972 -3.754 1.056; H 1.571 -2.351 1.912; H -0.518 -2.600 2.911; H -1.296 -3.183 1.467; H -1.078 -0.372 2.408; H -2.604 0.151 0.654; H -3.225 -2.313 -0.184; H -2.834 -1.093 -1.372; H -1.192 -3.481 -0.535; H -1.520 -2.854 -2.125; H 0.455 -1.588 -2.097; H 2.039 -1.722 -0.332"}}, {"species": "allyl", "name": "allyl radical", "formula": "C3H5", "smiles": "[CH2]C=C", "spin": "doublet", "⟨S²⟩_in_ωB97M-V": 0.783}], "notes_on_the_results": {"doubts": ["ωB97M-V's reaction energy is 27 kJ/mol below CCSD(T)'s 294 (both electronic), so the main value is unsure.", "The reaction energy by ωB97M(2) lies 50 kJ/mol outside the range of ωB97M-V, PBE0-D3(BJ) and r²SCAN-D4. Either side may be wrong, as where one determinant describes a species badly.", "The DFT code warned of allyl in CCSD(T) (reference not lowest), so that method's value is less sure."]}, "run_times": ["search over shapes, conformers and spins, with the learned potential OrbMol-v2, 3 runs (8 to 37 atoms): 24 to 384 s each on 4 vCPUs (AMD EPYC).", "PBE0-D3(BJ) relaxations and vibrations, in the DFT code, 2 runs (29 to 37 atoms): 772 to 894 s each on 16 vCPUs (AMD EPYC).", "single points in four functionals, with PBE0's charges and bond orders, in the DFT code, 2 runs (29 to 37 atoms): 345 to 362 s each on 16 vCPUs (AMD EPYC).", "PBE0-D3(BJ) relaxations and vibrations, in the DFT code (8 atoms): 36 s on 4 vCPUs (AMD EPYC).", "single points in four functionals, with PBE0's charges and bond orders, in the DFT code (8 atoms): 14 s on 4 vCPUs (AMD EPYC).", "PBE0 single points without and with spin–orbit coupling, in the DFT code (37 atoms): 32 s on 16 vCPUs (AMD EPYC).", "CCSD(T) in a triple-zeta basis, and MP2 in a quadruple-zeta one, in the DFT code, 2 runs (29 to 37 atoms): 197 to 282 s each on one H200.", "PBE0 single points without and with spin–orbit coupling, in the DFT code (29 atoms): 237 s on 8 vCPUs (AMD EPYC).", "PBE0 single points without and with spin–orbit coupling, in the DFT code (8 atoms): 6 s on 4 vCPUs (AMD EPYC).", "CCSD(T) in a triple-zeta basis, and MP2 in a quadruple-zeta one, in the DFT code, 2 runs (8 atoms): 27 to 34 s each on 8 vCPUs (AMD EPYC).", "PBE0-D3(BJ) single points of the two unrelaxed fragments, in the DFT code (29 atoms): 21 s on 16 vCPUs (AMD EPYC)."]}